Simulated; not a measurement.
{"material": "amorphous SiO₂/largely crystalline HfO₂ with an oxide layer of 75% Tb and 25% Y", "family": "dipole layers between amorphous silica and largely crystalline hafnia", "design": {"dopant": "Tb", "codopant": "Y", "share": 25}, "added_cations_1e14_per_cm2": {"Tb": 5.44, "Y": 1.81}, "method": "Learned potentials made this structure. NEP89 quenched the two films, and PET-MAD relaxed them, and then, with every mass set to 25 u, melted the middle of the stack at 5000 K, held it at 3200 K for 4.5 ps, cooled it to 1400 K in 9 ps and then to 100 K, and relaxed it. r²SCAN in our DFT code at 500 eV (PAW, Γ point, dipole correction) then relaxed it for up to 12 steps, towards 0.12 eV/Å. Atoms tagged 0 stayed where the potentials put them, and those tagged 2 moved as one body. The undoped stacks' and crystalline oxides' values were calculated beforehand in our DFT code, with the same PAW files. A threshold shift is the vacuum step of a blank, which is the same stack with a layer of HfO₂, less this stack's. The learned potential is poor for open 4f shells, so it melted Y in place of Tb, and only the DFT relaxation tells the two apart. There Tb is trivalent, with its 4f electrons held in the core, so their levels are left out of the gap.", "check_against_measurements": "This method missed its check: for six elements, differences between mean shifts were 0.32 V off, where 0.25 was allowed and predicting no change gives 0.44. That supports a large change's direction, and not its size. The other quantities are unchecked. No measured shift was compared for Tb. Measured with Y alone, in other stacks: −0.14 V for 0.1 nm of its oxide, and −0.22 V for 0.7 nm (Zheng et al., IEEE Transactions on Electron Devices, 2022).", "limits": "There is no silicon channel, gate metal or fixed charge, and the layer was put at the interface by hand. The potentials have no explicit long-range electrostatics. PET-MAD's energies favour large dipoles more than r²SCAN's do, so it probably exaggerates differences between layers. The slab's free faces can set its gap. The melt's height is fixed by an assumed volume for each oxide, which the added thickness mostly repeats.", "note": "This is one small glass. Its step scatters from glass to glass by 0.6 to 1.2 V, depending on the layer, so only the mean of many is a prediction. A state's shares are as our DFT code divides it among the atoms, and another division would give other shares.", "caution": "Some of these results are doubtful; see the notes after them.", "zero_of_the_shifts": "The blank only adds HfO₂ to HfO₂, which should shift nothing, yet its vacuum step lies 0.26 ± 0.05 V from that of the stack with no layer, for an unknown cause. So the zero of these shifts is unsure by about that much, and those from the blank were mostly more negative than the measured ones.", "threshold_shift_of_all_cells_V": {"mean": -0.45, "standard_error": 0.07, "cells": 126, "mean_from_the_stack_with_no_layer": -0.193}, "r2SCAN": {"vacuum_step_hafnia_less_silica_eV": -1.188, "slab_gap_eV": 4.178, "highest_filled_state_shares": {"Si": 0.0, "O": 0.96, "Hf": 0.04, "Tb": 0.0, "Y": 0.0}, "lowest_empty_state_shares": {"Si": 0.03, "O": 0.51, "Hf": 0.33, "Tb": 0.09, "Y": 0.03}, "threshold_shift_V": -0.32, "largest_force_left_eV_per_angstrom": 0.132, "dopants": {"Tb": {"effective_coordination_number": 5.26, "oxygen_bond_angstrom": 2.29, "share_of_its_oxygens_on_Si": 0.64, "share_of_its_oxygens_on_Hf": 0.48}, "Y": {"effective_coordination_number": 5.57, "oxygen_bond_angstrom": 2.264, "share_of_its_oxygens_on_Si": 0.45, "share_of_its_oxygens_on_Hf": 0.64}}, "Si_O_Si_bridges": 38, "oxygens_on_one_Si": 20, "O_O_bonds": 0}, "structure_from_the_learned_potentials": {"cell_angstrom": [10.5, 10.5, 29.0], "elements": "Si O O O O O O Si O Si O O Si O Si Si O O O O O O O Si O Si Si Si O Si O O Si O Si O O O Si Si O O O O O O Si Si O O O O O O Si Si O O O O O Si Si O O O O Si O Si O Si O Hf Hf O Hf Hf Hf O O Hf Hf O O Hf Hf O Hf O O O O O O O Hf O Hf Hf O O O Hf O O O O O O Hf O O Hf O O O Hf O O O Hf O O O Hf O Hf O O O O O O O Hf Hf O Hf Hf O O O O Tb O Tb Tb O O O O Tb Tb O O O Y O O O Y Tb O", "tags": "00010101010100010110011010101001110000010110100111100011001011001011111012222121222122121121212221111221221122111111122222211221112121211221211111111111111111111111", "positions_angstrom": [[4.192, 7.309, 6.153], [10.113, 2.678, 6.829], [5.676, 0.878, 5.031], [7.771, 5.129, 9.975], [7.445, 2.252, 6.537], [4.832, 0.601, 13.919], [2.158, 2.069, 6.308], [7.311, 7.655, 15.781], [2.629, 6.923, 5.926], [10.369, 3.843, 16.37], [1.363, 6.406, 8.254], [3.783, 2.929, 10.295], [7.486, 5.762, 8.488], [6.693, 7.176, 8.375], [5.198, 10.013, 5.85], [9.045, 5.134, 10.99], [8.448, 8.192, 6.287], [8.595, 5.863, 12.378], [8.528, 6.875, 16.494], [10.499, 6.681, 5.886], [5.989, 3.708, 5.164], [4.37, 4.852, 12.262], [0.75, 8.169, 10.32], [3.377, 1.341, 7.104], [6.976, 0.316, 10.438], [1.363, 6.176, 6.626], [0.544, 2.953, 12.039], [5.959, 2.256, 5.914], [6.555, 4.508, 14.352], [1.162, 3.162, 6.99], [6.44, 9.789, 6.872], [9.235, 8.42, 12.203], [1.075, 6.629, 9.823], [9.677, 10.416, 10.651], [8.837, 1.728, 7.134], [5.156, 6.067, 5.794], [8.263, 9.516, 8.69], [6.666, 4.734, 7.534], [5.213, 7.354, 8.991], [10.473, 9.169, 11.376], [4.788, 8.552, 5.247], [5.26, 8.768, 9.793], [4.788, 6.14, 9.952], [4.737, 2.256, 7.014], [4.413, 0.324, 11.276], [1.644, 3.34, 8.545], [6.424, 5.077, 5.94], [5.687, 9.888, 10.872], [10.255, 5.825, 10.254], [9.577, 3.674, 11.539], [8.947, 3.955, 15.577], [8.926, 6.031, 7.804], [8.643, 1.626, 8.742], [3.774, 10.405, 6.52], [3.734, 1.206, 14.922], [8.943, 7.2, 13.26], [4.245, 7.67, 7.751], [7.83, 5.786, 5.439], [7.035, 9.228, 15.934], [1.404, 4.589, 6.303], [1.042, 9.668, 12.492], [8.413, 0.276, 9.669], [8.938, 6.659, 6.294], [8.978, 0.225, 6.522], [10.118, 7.078, 14.305], [2.813, 1.052, 8.601], [2.278, 5.929, 10.647], [2.468, 2.375, 9.596], [1.359, 2.227, 10.849], [3.782, 5.985, 11.242], [7.515, 7.536, 14.081], [8.029, 9.513, 7.08], [8.61, 0.859, 14.831], [9.529, 1.421, 23.542], [4.281, 9.254, 22.441], [0.782, 7.815, 23.965], [6.03, 1.419, 23.542], [2.273, 0.438, 19.877], [9.529, 6.67, 23.541], [6.151, 7.085, 19.344], [2.531, 8.138, 22.148], [7.779, 9.257, 22.444], [2.53, 6.667, 23.538], [3.135, 2.109, 19.296], [0.777, 5.375, 23.908], [0.78, 4.004, 22.439], [9.612, 2.972, 19.731], [7.775, 5.377, 23.914], [1.883, 7.885, 19.02], [0.841, 9.22, 20.293], [7.781, 2.569, 23.968], [0.878, 2.766, 15.66], [6.03, 2.89, 22.153], [4.491, 8.301, 17.625], [7.781, 7.819, 23.969], [4.279, 7.816, 23.967], [7.778, 4.007, 22.442], [3.178, 4.219, 17.557], [7.065, 4.541, 16.199], [3.023, 9.189, 16.305], [5.96, 0.337, 18.314], [2.53, 2.887, 22.147], [4.278, 2.566, 23.967], [2.19, 4.171, 14.807], [7.775, 0.128, 23.917], [9.518, 0.168, 21.957], [0.443, 1.296, 19.852], [6.805, 1.863, 12.752], [0.782, 2.566, 23.966], [2.526, 0.163, 21.956], [2.678, 4.237, 19.492], [7.679, 9.336, 20.225], [3.117, 6.258, 19.156], [6.21, 5.243, 19.856], [6.033, 6.613, 16.014], [1.393, 4.006, 12.98], [9.364, 9.824, 17.779], [0.78, 9.254, 22.44], [9.529, 8.142, 22.153], [6.025, 0.167, 21.957], [0.777, 0.125, 23.909], [4.28, 4.005, 22.44], [2.527, 5.413, 21.955], [2.46, 0.252, 14.581], [9.996, 3.626, 17.9], [6.03, 6.667, 23.541], [6.024, 5.416, 21.955], [5.733, 9.092, 19.293], [0.838, 3.988, 20.277], [0.227, 7.217, 18.36], [4.28, 0.124, 23.912], [5.759, 4.769, 17.872], [6.031, 8.14, 22.153], [2.254, 9.757, 18.213], [9.518, 5.417, 21.956], [9.44, 10.192, 19.666], [0.15, 7.262, 16.339], [9.53, 2.892, 22.153], [2.53, 1.418, 23.54], [4.115, 6.221, 17.238], [4.28, 5.374, 23.911], [3.621, 5.537, 15.263], [7.867, 4.119, 20.195], [4.046, 9.448, 20.271], [8.369, 2.871, 13.637], [4.006, 8.418, 14.722], [3.429, 9.396, 12.821], [4.782, 2.5, 12.151], [4.537, 4.129, 20.266], [8.482, 1.445, 19.14], [3.834, 7.306, 12.197], [0.932, 9.035, 15.764], [5.104, 6.379, 13.873], [6.857, 10.326, 13.819], [3.572, 2.737, 14.416], [2.317, 7.305, 16.904], [6.014, 9.113, 12.269], [0.266, 0.232, 14.446], [3.956, 0.881, 16.474], [0.729, 5.214, 16.011], [6.682, 2.626, 16.594], [7.807, 0.623, 17.08], [4.898, 2.285, 17.931], [10.367, 1.894, 13.045]]}, "structure_after_r2SCAN": {"cell_angstrom": [10.5, 10.5, 29.0], "elements": "Si O O O O O O Si O Si O O Si O Si Si O O O O O O O Si O Si Si Si O Si O O Si O Si O O O Si Si O O O O O O Si Si O O O O O O Si Si O O O O O Si Si O O O O Si O Si O Si O Hf Hf O Hf Hf Hf O O Hf Hf O O Hf Hf O Hf O O O O O O O Hf O Hf Hf O O O Hf O O O O O O Hf O O Hf O O O Hf O O O Hf O O O Hf O Hf O O O O O O O Hf Hf O Hf Hf O O O O Tb O Tb Tb O O O O Tb Tb O O O Y O O O Y Tb O", "tags": "00010101010100010110011010101001110000010110100111100011001011001011111012222121222122121121212221111221221122111111122222211221112121211221211111111111111111111111", "positions_angstrom": [[4.192, 7.309, 6.153], [10.113, 2.678, 6.829], [5.676, 0.878, 5.031], [7.76, 5.088, 9.953], [7.445, 2.252, 6.537], [4.74, 0.768, 13.764], [2.158, 2.069, 6.308], [7.258, 7.695, 15.605], [2.629, 6.923, 5.926], [10.064, 3.873, 16.152], [1.363, 6.406, 8.254], [3.887, 3.004, 10.17], [7.486, 5.762, 8.488], [6.693, 7.176, 8.375], [5.198, 10.013, 5.85], [9.066, 5.145, 10.925], [8.448, 8.192, 6.287], [8.573, 5.734, 12.366], [8.514, 7.157, 16.414], [10.499, 6.681, 5.886], [5.989, 3.708, 5.164], [4.26, 4.949, 12.196], [0.819, 8.265, 10.267], [3.377, 1.341, 7.104], [6.956, 0.301, 10.418], [1.363, 6.176, 6.626], [0.654, 3.013, 12.031], [5.959, 2.256, 5.914], [6.222, 4.405, 14.065], [1.162, 3.162, 6.99], [6.44, 9.789, 6.872], [9.193, 8.296, 12.023], [1.032, 6.702, 9.795], [9.641, 10.431, 10.643], [8.837, 1.728, 7.134], [5.156, 6.067, 5.794], [8.263, 9.516, 8.69], [6.666, 4.734, 7.534], [5.213, 7.354, 8.991], [10.426, 9.166, 11.335], [4.788, 8.552, 5.247], [5.238, 8.783, 9.741], [4.721, 6.14, 9.902], [4.737, 2.256, 7.014], [4.372, 0.369, 11.176], [1.644, 3.34, 8.545], [6.424, 5.077, 5.94], [5.63, 9.91, 10.812], [10.134, 6.052, 10.219], [9.733, 3.721, 11.37], [8.675, 4.1, 15.304], [8.926, 6.031, 7.804], [8.643, 1.626, 8.742], [3.774, 10.405, 6.52], [3.657, 1.269, 14.834], [8.914, 7.144, 13.151], [4.245, 7.67, 7.751], [7.83, 5.786, 5.439], [6.883, 9.262, 15.678], [1.404, 4.589, 6.303], [0.921, 9.689, 12.489], [8.389, 0.281, 9.662], [8.938, 6.659, 6.294], [8.978, 0.225, 6.522], [10.097, 7.071, 14.186], [2.813, 1.052, 8.601], [2.155, 5.875, 10.606], [2.543, 2.409, 9.573], [1.538, 2.263, 10.899], [3.662, 6.025, 11.151], [7.48, 7.469, 13.939], [8.029, 9.513, 7.08], [8.524, 0.969, 14.667], [9.283, 1.232, 23.2], [4.035, 9.066, 22.099], [0.537, 7.626, 23.624], [5.784, 1.23, 23.201], [1.992, 0.409, 19.589], [9.283, 6.482, 23.199], [5.812, 6.904, 18.878], [2.285, 7.949, 21.807], [7.533, 9.068, 22.102], [2.285, 6.478, 23.196], [2.845, 2.055, 18.941], [0.531, 5.186, 23.566], [0.534, 3.815, 22.098], [9.335, 2.864, 19.444], [7.529, 5.188, 23.573], [1.87, 7.836, 18.843], [0.641, 9.158, 19.997], [7.535, 2.38, 23.626], [0.56, 2.747, 15.534], [5.785, 2.701, 21.811], [4.419, 8.375, 17.351], [7.536, 7.63, 23.627], [4.034, 7.627, 23.625], [7.533, 3.818, 22.1], [2.721, 4.151, 17.134], [6.73, 4.368, 15.878], [2.885, 9.252, 16.079], [5.837, 0.239, 18.162], [2.284, 2.698, 21.806], [4.032, 2.377, 23.625], [2.164, 4.25, 15.04], [7.529, -0.061, 23.575], [9.272, -0.021, 21.615], [0.184, 1.207, 19.549], [6.788, 1.944, 12.549], [0.537, 2.377, 23.624], [2.28, -0.026, 21.614], [2.411, 4.146, 19.097], [7.508, 9.115, 19.902], [3.064, 6.144, 18.91], [5.926, 5.089, 19.541], [6.033, 6.599, 15.863], [1.404, 4.011, 13.068], [9.277, 9.786, 17.46], [0.535, 9.065, 22.098], [9.283, 7.953, 21.811], [5.78, -0.022, 21.615], [0.531, -0.064, 23.568], [4.034, 3.816, 22.098], [2.281, 5.224, 21.613], [2.383, 0.344, 14.432], [9.528, 3.56, 17.625], [5.784, 6.479, 23.2], [5.778, 5.227, 21.613], [5.563, 8.978, 19.055], [0.606, 3.845, 19.924], [0.202, 7.156, 18.237], [4.035, -0.064, 23.57], [5.451, 4.589, 17.564], [5.785, 7.952, 21.811], [2.114, 9.734, 17.991], [9.272, 5.228, 21.614], [9.257, 10.045, 19.367], [0.045, 7.337, 16.221], [9.284, 2.703, 21.811], [2.284, 1.229, 23.198], [4.132, 6.363, 17.077], [4.034, 5.185, 23.569], [3.598, 5.667, 15.148], [7.552, 3.947, 19.876], [3.809, 9.193, 19.967], [8.405, 2.943, 13.362], [3.91, 8.492, 14.519], [3.259, 9.493, 12.636], [4.756, 2.67, 12.142], [4.294, 3.919, 19.905], [8.245, 1.288, 18.922], [3.686, 7.401, 12.016], [0.858, 9.09, 15.582], [5.01, 6.544, 13.683], [6.75, 10.46, 13.644], [3.501, 2.829, 14.524], [2.262, 7.345, 16.749], [5.92, 9.105, 12.203], [0.178, 0.403, 14.432], [3.868, 0.795, 16.351], [0.47, 5.232, 15.956], [6.451, 2.46, 16.308], [7.671, 0.579, 16.832], [4.819, 2.14, 17.864], [10.351, 1.905, 12.882]]}, "notes_on_the_results": {"known_limit": "Where our DFT code holds a lanthanide's 4f shell in the core, it uses pslibrary's PAW files with an added f projector. That projector was set by agreement with VASP, so a repeat in VASP isn't wholly independent. "}, "run_times": ["melt and quench of 2 cells with the learned potential PET-MAD, 64 runs (164 atoms): 2,499 to 4,549 s each on 4 vCPUs (AMD EPYC, Intel Xeon).", "r²SCAN relaxation in our DFT code, 127 runs (164 atoms): 147 to 1,082 s each on 16 vCPUs (AMD EPYC, Intel Xeon).", "HSE06 single point in our DFT code, 4 runs (164 atoms): 562 to 1,181 s each on 16 vCPUs (AMD EPYC, Intel Xeon)."]}